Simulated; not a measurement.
{"defect": "Hf in place of Ga", "place": "0.4 Å into the amorphous InGaZnO₄ from interface 2, amorphous InGaZnO₄ over amorphous Al₂O₃", "stack": "amorphous Al₂O₃ on amorphous InGaZnO₄", "series": ["an impurity on one Ga site of amorphous InGaZnO₄ (at atom Ga9) in a stack of amorphous Al₂O₃ on amorphous InGaZnO₄, by its element"], "model": "The clean cell has 270 atoms and is 11.0 × 11.0 Å in the plane. It repeats 14 Å of amorphous InGaZnO₄ and 11 Å of amorphous Al₂O₃, with no vacuum. The periodic stack has 14 Å of amorphous InGaZnO₄ and 11 Å of amorphous Al₂O₃, with two abrupt interfaces and no hydrogen. Both glasses were melted and quenched together, with walls to keep their cations from mixing, on the learned potential NEP89, and then annealed on the learned potential PET-MAD, while a restraint kept the layers from polarising along the normal. This one was chosen from 8 that r²SCAN relaxed, by their energies, gaps, built-in fields and odd coordinations. r²SCAN aged it by keeping whichever of 630 local disturbances lowered it, and relaxed its atoms and its period at a fixed area. The disorder of so small a cell leaves a built-in field of about 0.4 V/nm in the amorphous InGaZnO₄, in r²SCAN. It is one model of many possible local structures.", "method": "Plane-wave PAW DFT in our DFT code, with waves that fade out about a cutoff of 510 eV and end at 561, the one k-point (¼, ¼, ¼) and 0.01 eV of Gaussian smearing. The meta-GGA r²SCAN and the screened hybrid HSE06 each relaxed all the atoms, at a fixed lattice. The learned potential PET-MAD, which knows no charge, relaxed 42 starts near this site and proposed 12 forms. Rough neutral single points, and then the relaxed states' orbitals, suggested which charges could be stable with the Fermi level between about -0.1 and 4.2 eV on HSE06's scale below. No charge past ±4 was tried, nor past ±2 in a cell that differs from the clean one only by an O atom or an added H. r²SCAN relaxed the likeliest forms, and some that were built by rule, with the charge +1 or 0. In each charge that it held, it also relaxed any new form among the lowest two that another learned potential found from those forms and 32 or more distortions. That search had two rounds, whose starts and forms are counted together, repeats included. The second had more and other distortions, and handed up to twice as many forms to r²SCAN. HSE06 relaxed the lowest of them and further starts, with the charge +1 or 0. Each charge's lowest state was then solved again, in every functional, with a free spin and a search for lower electronic states. A charge counts only if it stays at the defect. Its periodic images are removed by this study's own solution of Komsa and Pasquarello's model, with a Gaussian charge and a fitted dipole between layers of calculated permittivity, lined up at the far atoms. As a check, HSE06 relaxed each state again in a cell of twice the area, without that search. A layer's band edges are calculated apart, in the same functional on a k-mesh, and lined up by the potential at its inner atoms. They are the bulk material's, and lack a thin layer's confinement, though a monolayer's are those of the lone sheet. A crystal's have r²SCAN's shift from spin–orbit coupling, which nothing else has, and a glass's lie in the tails of its bands. No energy has vibrations or temperature.", "known_errors": "Against 10 measured levels of dangling bonds at Si and SiC under SiO₂, HSE06 was 0.58 eV off on average (28% of the gap). That failed our check, as it did no better between like cases than predicting no change. On Si its +1/0 levels were on average 0.31 eV too low (28%), and its 0/−1 levels 0.13 eV too high (12%). On SiC those of a C adatom over a second-layer C, which may not be the measured centre, were 2.01 eV too high (62%). Against 46 measured levels of main-group defects in bulk crystals, placed in the middle of such stacks' channels, HSE06 gave a value for 43, and was 0.13 eV off on average (7% of the gap). That missed our marks, but beat predicting no change between like cases. Against 24 measured levels of transition metals placed likewise, HSE06 was 0.18 eV off on average (13% of the gap). That passed our check. Against 9 measured levels in insulators, which are less surely assigned, HSE06 gave a value for 7, and was 0.54 eV off on average (8% of the insulator's calculated gap), mostly too low. That missed our marks, but beat predicting no change between like cases. Against 36 measured valence offsets at insulators, HSE06 was 0.73 eV off on average (36% of their size), mostly too low. That missed our marks, but beat predicting no change between like cases. HSE06's isotropic hyperfine couplings were a median of 22% from 9 measured ones. That missed our marks, but beat predicting no change between like cases. This stack's HSE06 barrier for holes from amorphous InGaZnO₄ into amorphous Al₂O₃, as a mean over its interfaces, is 1.21 eV (127%) under one laboratory's measurement, and has the opposite sign, so which side's band edge is the higher is probably wrong here. A 4×4 k-mesh moved r²SCAN's formation energies of seven defects by up to 0.03 eV (about 1%) in a stack on Si that is 12 Å wide, and a Si vacancy's by 0.18 eV (about 5%) in one of 11 Å. The search for forms had one round unless the method says two, and it can miss a lower one, above all in a glass. After one round, a harder search put some charge over 0.1 eV lower in r²SCAN in 18 of 70 random defects, by 0.55 eV on average (19% of those formation energies) and up to 1.3. After two, a third round did so in 8 of 50 others, by 0.47 eV on average (23% of those formation energies) and up to 1.0. A state with fewer than two unpaired electrons had our DFT code's light search for lower electronic states, and its standard one lowered none of 180 such states. In 139 defects, VASP's r²SCAN levels on the same structures differed by 0.02 eV on average (0.8% of the first layer's HSE06 gap).", "notes": ["None of the other charges that were tried gave HSE06 a deep level in that range. This cell can't show a shallow level.", "In HSE06 the valence band of amorphous Al₂O₃ reaches into the gap of amorphous InGaZnO₄, to 0.13 eV, so a level or a Fermi level under that lies in that band."], "conventions": "Edges, levels and orbitals count from each functional's own valence edge of amorphous InGaZnO₄, where that layer comes nearest to the defect. A formation energy has the Fermi level there, and exchanges atoms with hcp Hf and α-Ga. A solid element has its r²SCAN structure, a dense k-mesh, and no spin unless it's Cr, Mn, Fe, Co or Ni. A hybrid's energy for a metal is a doubtful zero, as the program often warned there of an unstable state, and its search lowered Co and Ni by 0.1 to 0.3 eV an atom. Atoms keep their numbers in the clean stack. The near atoms' places count from the defect's centre, with z across the layers. Each is at its periodic image nearest that, so a bond may cross the cell's edge. An IAO charge is an atom's charge in our DFT code's intrinsic atomic orbitals.", "the_site_in_the_clean_stack_in_HSE06": {"atoms": [{"atom": "Ga9", "bonds_angstrom": ["O 1.860", "O 1.880", "O 2.010", "O 2.024", "O 2.110"], "iao_charge": 1.07}]}, "band_edges_eV": {"HSE06": {"amorphous InGaZnO₄": {"valence": 0.0, "conduction": 2.62}, "amorphous Al₂O₃": {"valence": 0.13, "conduction": 5.57}}, "HISS": {"amorphous InGaZnO₄": {"valence": 0.0, "conduction": 3.55}, "amorphous Al₂O₃": {"valence": 0.06, "conduction": 6.57}}, "TASK": {"amorphous InGaZnO₄": {"valence": 0.0, "conduction": 2.47}, "amorphous Al₂O₃": {"valence": 0.02, "conduction": 6.14}}, "r²SCAN": {"amorphous InGaZnO₄": {"valence": 0.0, "conduction": 1.51}, "amorphous Al₂O₃": {"valence": 0.1, "conduction": 4.47}}}, "lowest held charges as the Fermi level rises through the gap of amorphous InGaZnO₄": {"HSE06": ["+1"], "HISS": ["+1"], "TASK": ["+1"], "r²SCAN": ["+1"]}, "charge_states": [{"charge": "+1", "formation_energy_eV": {"HSE06": -7.47, "HISS": -8.37, "r²SCAN": -6.64}, "in_HSE06": {"net_spin_moment_mu_B": 0, "atoms": [{"atom": "Hf271", "bonds_angstrom": {"O128": 1.977, "O93": 1.999, "O97": 2.053, "O89": 2.148, "O92": 2.196, "O96": 2.261}, "iao_charge": 1.57}, {"atom": "Ga5", "bonds_angstrom": {"O257": 1.842, "O135": 1.866, "O121": 1.899, "O89": 1.918}, "bond_angles_degrees": [93.8, 102.3, 103.0, 106.4, 121.8, 122.9], "iao_charge": 1.09, "iao_charge_in_the_clean_stack": 1.09}, {"atom": "O96", "bonds_angstrom": {"Ga19": 1.812, "Al143": 1.897, "Hf271": 2.261}, "bond_angles_degrees": [91.9, 122.2, 122.3], "iao_charge": -0.81, "iao_charge_in_the_clean_stack": -0.8}, {"atom": "In22", "bonds_angstrom": {"O231": 2.039, "O203": 2.077, "O131": 2.146, "O64": 2.182, "O77": 2.205}, "iao_charge": 1.24, "iao_charge_in_the_clean_stack": 1.23}, {"atom": "O65", "bonds_angstrom": {"Ga19": 1.817, "Zn46": 1.931, "In35": 2.273}, "bond_angles_degrees": [99.1, 124.2, 136.7], "iao_charge": -0.98, "iao_charge_in_the_clean_stack": -0.95}, {"atom": "In39", "bonds_angstrom": {"O218": 2.055, "O102": 2.059, "O70": 2.09, "O261": 2.238, "O117": 2.313}, "iao_charge": 1.24, "iao_charge_in_the_clean_stack": 1.25}, {"atom": "O72", "bonds_angstrom": {"Ga1": 1.839, "Ga2": 1.874, "In21": 2.369}, "bond_angles_degrees": [110.9, 116.4, 117.8], "iao_charge": -0.8, "iao_charge_in_the_clean_stack": -0.8}, {"atom": "O89", "bonds_angstrom": {"Al160": 1.794, "Ga5": 1.918, "Hf271": 2.148}, "bond_angles_degrees": [105.3, 114.5, 131.5], "iao_charge": -0.81, "iao_charge_in_the_clean_stack": -0.79}], "new_bonds_angstrom": {"In21–O72": 2.37, "In39–O117": 2.31, "O89–Hf271": 2.15, "O92–Hf271": 2.2, "O93–Hf271": 2.0, "O96–Hf271": 2.26, "O97–Hf271": 2.05, "O128–Hf271": 1.98, "Al187–O249": 1.9}, "broken_bonds_angstrom": {"Ga5–O96": 2.58, "In22–O65": 2.83, "In39–O72": 3.14, "O89–Al143": 2.56, "O97–Al187": 2.69}, "largest_move_of_a_host_atom_angstrom": {"within 5 Å": 0.55, "beyond": 0.54}, "included_correction_for_periodic_images_eV": 0.07, "near_atoms_angstrom": {"Hf271": [0.0, 0.0, 0.0], "O128": [0.92, -1.08, 1.37], "O93": [0.87, 1.6, 0.82], "O97": [1.02, 0.11, -1.78], "O89": [-1.58, 1.18, -0.84], "O92": [-0.72, -1.83, -0.97], "O96": [-2.06, -0.59, 0.71], "Al143": [-2.56, -1.17, -1.03], "Ga5": [-2.5, 1.95, 0.66], "Zn51": [2.86, -0.83, 1.28], "Al170": [2.83, 0.25, -1.69], "Al187": [0.22, -2.4, -2.36], "O252": [3.15, -1.15, -0.69], "Zn48": [0.31, 2.19, 2.68], "Zn45": [0.7, -0.89, 3.3], "Ga19": [-2.32, -1.62, 2.18], "O121": [-1.78, 1.94, 2.42], "Al160": [-1.67, 2.16, -2.34], "Zn46": [-1.43, -3.54, 0.27], "O131": [-1.01, -1.73, 3.45], "O135": [-2.53, 3.77, 0.25], "O65": [-2.53, -3.4, 1.85], "O77": [0.64, -4.17, 2.21], "O257": [-4.33, 1.83, 0.84], "In22": [-0.67, -3.79, 3.94], "O64": [-1.52, -2.76, 5.67], "In35": [-3.87, -4.77, 3.06], "O231": [-2.1, -5.24, 4.01], "O203": [0.66, -4.58, 5.34], "In21": [0.58, 4.55, 6.31], "O261": [0.27, -3.26, 8.02], "O218": [2.76, -2.61, 9.01], "O72": [1.98, 5.22, 8.09], "Ga1": [3.69, -5.44, 7.49], "O70": [-0.23, -1.94, 10.28], "In39": [1.2, -3.45, 10.05], "Ga2": [1.8, 4.28, 9.7], "O102": [1.54, -5.29, 10.91], "O117": [1.88, -2.64, 12.11]}}, "change of HSE06's formation energy in a cell of twice the area, eV": -0.05, "higher_forms_without_the_electronic_search": {"r²SCAN": [{"eV_higher": 0.29, "net_spin_moment_mu_B": 0, "new_bonds_angstrom": {"In39–O117": 2.26, "Zn49–O88": 2.04, "Zn55–O209": 2.06, "O86–Al185": 1.9, "O89–Hf271": 2.12, "O92–Hf271": 2.09, "O93–Hf271": 2.09, "O96–Hf271": 2.23, "O97–Hf271": 2.06, "O116–Al143": 1.8, "O128–Hf271": 2.02, "Al187–O249": 1.88}, "broken_bonds_angstrom": {"Ga5–O96": 2.83, "In39–O72": 3.12, "Zn49–O80": 3.02, "Zn55–O116": 3.47, "O86–Al143": 3.04, "O89–Al143": 3.32, "O92–Al143": 3.29, "O97–Al187": 2.68}}, {"eV_higher": 0.4, "net_spin_moment_mu_B": 0, "new_bonds_angstrom": {"Ga5–O93": 1.91, "In26–O87": 2.47, "In39–O117": 2.32, "O89–Hf271": 2.14, "O92–Hf271": 2.15, "O93–Hf271": 2.02, "O96–Hf271": 2.24, "O97–Hf271": 2.04, "O128–Hf271": 1.97, "Al187–O249": 1.88}, "broken_bonds_angstrom": {"Ga5–O89": 2.75, "Ga5–O96": 2.65, "In26–O93": 3.51, "In39–O72": 3.07, "O97–Al187": 2.87}}]}}], "charges_tried_and_not_held": {"HSE06": {"0": "an electron lay in the stack's own empty states, wholly or in part"}, "r²SCAN": {"0": "an electron lay in the stack's own empty states, wholly or in part"}}, "agreement_of_the_functionals": {"formation_energies_of_one_sign": "1 of 1"}, "run_times": ["r²SCAN relaxation in our DFT code, 8 runs (270 atoms): 71 to 317 s each on 16 vCPUs (AMD EPYC, AMD EPYC 9755, Intel Xeon).", "search of the defect's forms with the learned potential PET-MAD, 2 runs (270 atoms): 276 to 396 s each on 16 vCPUs (AMD EPYC, Intel Xeon).", "r²SCAN single point with a search for lower states in our DFT code (270 atoms): 135 s on 16 vCPUs (AMD EPYC).", "r²SCAN rough single points on the proposed forms in our DFT code, 4 runs (270 atoms): 64 to 158 s each on 16 vCPUs (AMD EPYC, AMD EPYC 9755, Intel Xeon 6975P-C).", "relaxations with a learned potential, and not DFT, 2 runs (270 atoms): 7 to 17 s each on one shared H100.", "r²SCAN single point with a search for lower states in our DFT code (270 atoms): 15 s on one H100.", "r²SCAN relaxation in our DFT code, 5 runs (270 atoms): 13 to 18 s each on one H100.", "HSE06 relaxation in our DFT code (270 atoms): 19 s on one H200.", "HSE06 single point with a search for lower states in our DFT code (270 atoms): 35 s on one H200.", "HSE06 relaxation in our DFT code, 3 runs (270 to 540 atoms): 22 to 51 s each on one H100.", "HSE06 single point with a search for lower states in our DFT code (270 atoms): 41 s on one H100.", "HISS single point with a search for lower states in our DFT code, 2 runs (270 atoms): 55 to 63 s each on one H100.", "TASK single point with a search for lower states in our DFT code (270 atoms): 17 s on one H100.", "TASK single point with a search for lower states in our DFT code (270 atoms): 129 s on 16 vCPUs (AMD EPYC).", "HSE06 relaxation in our DFT code (540 atoms): 555 s on 60 vCPUs (Intel Xeon)."]}